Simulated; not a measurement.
{"material": "amorphous In₂O₃ on monolayer WSe₂", "family": "amorphous insulators on monolayer channels", "design": {"channel": "WSe2", "host": "In", "guest": null, "share": 0.2, "nitrogen": 0}, "what": "one periodic stack of amorphous In₂O₃ and monolayer WSe₂, with two interfaces", "formula": "In56W12H8O88Se24", "method": "A stack is periodic, with one perfect trigonal prismatic sheet of 12 formula units between the two faces of a film of the insulator. The film was melted and quenched alone by the learned potential PET-MAD, with every mass set to 25 u, and four hydrogens on each face, which extra anions balance (two H₂O in an oxide). Restraints kept it within 21 Å, the anions apart, and each hydrogen on an anion near its face. That potential, with D3's dispersion, laid the sheet on the film and set the stack's height. Then r²SCAN+rVV10 relaxed its atoms for up to about eight steps at Γ, and r²SCAN at one other k-point lined up the sheet and the film's middle by the potentials at their atoms. The insulator's edges are medians over 6 cells of the glass alone, which PET-MAD quenched and r²SCAN relaxed. They are from PBE0 with 1/ε∞ of exact exchange, in one snapshot of PET-MAD's zero-point and 300 K vibrations. The sheet is cut from the 2H crystal, as r²SCAN+rVV10 relaxes that. Its edges are the free sheet's in HSE06, each moved as spin–orbit coupling moves r²SCAN's. The code is our DFT code, but for the crystal, the spin–orbit shifts and the glass's ε∞, which are VASP's.", "check_against_measurements": {"summary": "This method failed its check, against 20 barriers for holes by photoemission on MoS₂ and WS₂ of one or more layers. A change of insulator was 1.31 eV off (root mean square), where 0.5 was allowed and predicting no change gives 1.28. The values were 1.0 eV off, and the worst, one each of TiO₂ and ZnO, 2.5 eV. Three changes of channel on silica were 0.95 eV off, against 0.57. Six conduction edges by internal photoemission were from 0.4 eV too low to 1.4 eV too high. These figures are from before hydrogen was tethered to the anions in the melt. The channel's gap, which the barrier for electrons subtracts, is unchecked, as are the density, the permittivity and the bonds.", "properties": {}}, "caveats": ["The barriers rest on the dipoles of the film's faces, which the potential and the assumed amount of hydrogen set, and the standard errors leave that out. The potential feels no long-range field, and nothing keeps a film unpolarised. So a stack's barriers are for the film's middle, between faces whose own can differ by 2 eV. An insulator that is grown on a sheet may meet it quite differently, and its screening of the sheet's gap isn't included.", "A stack has a gap if r²SCAN gives it over 0.3 eV at its one k-point. The others are averaged in, and the mean is unsound if they are the majority.", "By our own rule, a cell is partly crystallised if its cations' strongest Bragg peak is over half a perfect crystal's. Glassy ones have 0.15 to 0.4 of it, and some lie between.", "The hybrid's gaps of these glasses can miss those of real films by about 2 eV either way. Silica's is 9.9 eV against a measured 8.9 (Afanas'ev and Stesmans, 2000).", "The quick quench leaves defects in some films, such as molecules of water, or silicon with under four anions."], "this_stack": {"electron_barrier_ev": -1.59, "hole_barrier_ev": 2.181, "r2scan_gap_at_one_k_point_ev": 1.123}, "mean_of_all_stacks": {"electron_barrier_ev": -1.745, "hole_barrier_ev": 2.335, "percent_with_a_gap": 100.0}, "partly_crystallised": false, "strongest_bragg_peak_of_the_cations": 0.232, "closest_pair_across_without_hydrogen": {"atoms": "Se–O", "angstrom": 2.78}, "hydrogens_on_no_anion": 0, "oxygens_with_two_or_more_hydrogens": 0, "quench_ps": 15.3, "structure_from_learned_potential": {"lattice_angstrom": [[11.424, 0.0, 0.0], [-5.712, 9.894, 0.0], [0.0, 0.0, 25.973]], "sites_fractional": [["W", 0.166, 0.6419, 0.0598], ["Se", 0.8323, 0.3088, 0.9963], ["Se", 0.8323, 0.3094, 0.1242], ["W", 0.3329, 0.9755, 0.0608], ["Se", 0.9987, 0.6422, 0.996], ["Se", 0.0005, 0.6436, 0.1237], ["W", 0.1674, 0.1424, 0.0611], ["Se", 0.8319, 0.8078, 0.9968], ["Se", 0.8339, 0.8097, 0.1246], ["W", 0.3333, 0.4762, 0.0612], ["Se", 0.9998, 0.1418, 0.9971], ["Se", 0.999, 0.1414, 0.1238], ["W", 0.4997, 0.8087, 0.0602], ["Se", 0.1667, 0.4748, 0.9963], ["Se", 0.1656, 0.4761, 0.1244], ["W", 0.4981, 0.3074, 0.0631], ["Se", 0.1673, 0.9764, 0.9968], ["Se", 0.1661, 0.9752, 0.125], ["W", 0.6659, 0.6422, 0.0614], ["Se", 0.3345, 0.3092, 0.9981], ["Se", 0.3314, 0.3097, 0.1261], ["W", 0.8311, 0.9746, 0.0605], ["Se", 0.4999, 0.6411, 0.9965], ["Se", 0.4995, 0.6433, 0.1252], ["W", 0.6653, 0.1418, 0.0607], ["Se", 0.3332, 0.8096, 0.9961], ["Se", 0.3321, 0.8074, 0.1238], ["W", 0.8333, 0.4759, 0.0607], ["Se", 0.4986, 0.1432, 0.9973], ["Se", 0.4991, 0.1402, 0.1255], ["W", 0.0001, 0.8095, 0.0603], ["Se", 0.6618, 0.471, 0.9992], ["Se", 0.6691, 0.4774, 0.1257], ["W", 0.9993, 0.3095, 0.0603], ["Se", 0.666, 0.976, 0.9962], ["Se", 0.6651, 0.9748, 0.1246], ["O", 0.0102, 0.3925, 0.5826], ["In", 0.0999, 0.8077, 0.6715], ["O", 0.5745, 0.6347, 0.5333], ["O", 0.0468, 0.4045, 0.3194], ["In", 0.0225, 0.1535, 0.4964], ["O", 0.5509, 0.4996, 0.2353], ["O", 0.5839, 0.3584, 0.4051], ["O", 0.0948, 0.6279, 0.5288], ["In", 0.3763, 0.4638, 0.5226], ["O", 0.3653, 0.1232, 0.6227], ["O", 0.2244, 0.2923, 0.3477], ["O", 0.1815, 0.1532, 0.9], ["O", 0.2573, 0.2002, 0.2478], ["In", 0.0712, 0.0951, 0.3725], ["O", 0.6977, 0.1248, 0.7767], ["O", 0.8961, 0.9048, 0.7439], ["In", 0.9724, 0.6146, 0.4689], ["In", 0.1504, 0.5922, 0.6025], ["O", 0.2948, 0.6564, 0.7537], ["In", 0.0105, 0.2717, 0.6424], ["O", 0.4653, 0.2199, 0.7712], ["In", 0.9364, 0.506, 0.3466], ["O", 0.1087, 0.6976, 0.3269], ["In", 0.5692, 0.2732, 0.4768], ["In", 0.214, 0.9705, 0.4813], ["In", 0.7549, 0.6207, 0.2406], ["O", 0.7778, 0.2959, 0.3523], ["O", 0.8922, 0.3788, 0.858], ["O", 0.964, 0.7599, 0.2433], ["O", 0.4296, 0.8123, 0.4364], ["O", 0.9915, 0.1125, 0.5836], ["O", 0.1745, 0.2323, 0.6651], ["In", 0.5661, 0.4225, 0.7455], ["O", 0.1712, 0.1352, 0.794], ["O", 0.7452, 0.463, 0.5953], ["In", 0.7714, 0.9222, 0.3048], ["O", 0.4139, 0.4656, 0.7392], ["O", 0.4037, 0.0908, 0.4459], ["In", 0.0717, 0.0919, 0.7243], ["In", 0.7072, 0.5621, 0.532], ["In", 0.72, 0.1049, 0.697], ["O", 0.5676, 0.9279, 0.5523], ["O", 0.6486, 0.1418, 0.4326], ["In", 0.515, 0.0743, 0.8193], ["In", 0.5313, 0.3137, 0.6012], ["O", 0.5681, 0.8152, 0.3301], ["In", 0.088, 0.5428, 0.7321], ["O", 0.4753, 0.6807, 0.6592], ["In", 0.8562, 0.2305, 0.2947], ["O", 0.8782, 0.3947, 0.729], ["In", 0.2767, 0.8, 0.3784], ["O", 0.8896, 0.0908, 0.835], ["In", 0.9057, 0.2718, 0.7963], ["In", 0.4134, 0.366, 0.294], ["O", 0.7402, 0.6151, 0.7098], ["O", 0.8023, 0.5687, 0.3133], ["O", 0.3873, 0.7378, 0.2441], ["O", 0.2211, 0.2648, 0.5192], ["O", 0.8787, 0.8844, 0.3625], ["O", 0.0126, 0.2263, 0.4201], ["In", 0.214, 0.1737, 0.5927], ["O", 0.5113, 0.5461, 0.3387], ["O", 0.4099, 0.9759, 0.339], ["O", 0.1085, 0.4025, 0.7831], ["O", 0.4083, 0.413, 0.845], ["In", 0.3404, 0.4667, 0.6679], ["O", 0.6473, 0.8921, 0.7206], ["O", 0.0124, 0.8424, 0.8377], ["In", 0.0234, 0.0259, 0.8484], ["O", 0.653, 0.682, 0.4279], ["O", 0.8466, 0.9517, 0.5055], ["In", 0.3104, 0.5044, 0.7985], ["O", 0.0389, 0.5652, 0.2343], ["O", 0.5935, 0.3258, 0.68], ["O", 0.586, 0.1853, 0.5492], ["O", 0.147, 0.9773, 0.3364], ["O", 0.7402, 0.861, 0.6078], ["O", 0.0646, 0.0086, 0.4455], ["In", 0.8158, 0.3312, 0.5597], ["O", 0.5183, 0.3848, 0.5223], ["O", 0.3748, 0.9785, 0.2307], ["O", 0.7124, 0.7781, 0.248], ["In", 0.502, 0.6481, 0.266], ["O", 0.2944, 0.4691, 0.2603], ["O", 0.9429, 0.8272, 0.6419], ["O", 0.2915, 0.6255, 0.3562], ["In", 0.5163, 0.9903, 0.4813], ["O", 0.8901, 0.6618, 0.4038], ["In", 0.8547, 0.2755, 0.4346], ["In", 0.7602, 0.8029, 0.6822], ["O", 0.3265, 0.6146, 0.558], ["O", 0.5216, 0.0179, 0.6663], ["In", 0.4974, 0.923, 0.2793], ["O", 0.049, 0.7164, 0.7514], ["O", 0.0085, 0.4769, 0.4193], ["O", 0.7886, 0.4273, 0.4909], ["In", 0.297, 0.0595, 0.2831], ["In", 0.2755, 0.6903, 0.4919], ["O", 0.7398, 0.5792, 0.9037], ["O", 0.7277, 0.7704, 0.8249], ["In", 0.1312, 0.2722, 0.269], ["O", 0.2751, 0.8009, 0.6397], ["In", 0.2022, 0.5895, 0.2783], ["In", 0.4215, 0.9795, 0.5943], ["O", 0.4321, 0.6477, 0.8565], ["O", 0.563, 0.924, 0.8494], ["In", 0.933, 0.8876, 0.5686], ["In", 0.6776, 0.551, 0.3786], ["O", 0.9555, 0.1141, 0.3078], ["O", 0.9271, 0.1647, 0.7131], ["O", 0.3173, 0.0097, 0.8492], ["O", 0.8869, 0.7285, 0.5099], ["O", 0.164, 0.7857, 0.4419], ["O", 0.3896, 0.9425, 0.7562], ["O", 0.7894, 0.1814, 0.6229], ["O", 0.7023, 0.5183, 0.8057], ["O", 0.48, 0.2285, 0.3041], ["In", 0.9807, 0.7843, 0.3305], ["In", 0.8084, 0.4853, 0.6754], ["In", 0.4257, 0.8107, 0.705], ["In", 0.3529, 0.2101, 0.8427], ["O", 0.0123, 0.6015, 0.6563], ["O", 0.5516, 0.2377, 0.8715], ["In", 0.7358, 0.4049, 0.8622], ["O", 0.3335, 0.8985, 0.5237], ["O", 0.193, 0.9894, 0.7132], ["O", 0.3911, 0.3906, 0.6044], ["O", 0.316, 0.5316, 0.4513], ["O", 0.7002, 0.0499, 0.2693], ["In", 0.5316, 0.7414, 0.5847], ["O", 0.8528, 0.1993, 0.5086], ["In", 0.4105, 0.1051, 0.7038], ["In", 0.853, 0.8308, 0.4444], ["In", 0.1703, 0.4235, 0.3908], ["O", 0.9749, 0.2852, 0.2252], ["In", 0.5473, 0.1785, 0.3695], ["In", 0.1931, 0.8954, 0.7903], ["O", 0.1653, 0.4763, 0.6668], ["In", 0.482, 0.6774, 0.3959], ["In", 0.7231, 0.9386, 0.7966], ["O", 0.1411, 0.9871, 0.5527], ["In", 0.5872, 0.5919, 0.8571], ["In", 0.8643, 0.7206, 0.7816], ["In", 0.7768, 0.0404, 0.5664], ["H", 0.9324, 0.2127, 0.2004], ["H", 0.0086, 0.4844, 0.214], ["H", 0.0045, 0.7021, 0.2382], ["H", 0.3145, 0.8969, 0.2122], ["H", 0.1781, 0.2353, 0.9044], ["H", 0.8225, 0.6606, 0.8938], ["H", 0.5968, 0.9424, 0.8842], ["H", 0.4617, 0.7431, 0.8504]]}, "structure_after_r2scan": {"lattice_angstrom": [[11.424, 0.0, 0.0], [-5.712, 9.894, 0.0], [0.0, 0.0, 25.973]], "sites_fractional": [["W", 0.1479, 0.6114, 0.0594], ["Se", 0.8145, 0.2773, 0.9955], ["Se", 0.814, 0.2783, 0.1243], ["W", 0.3147, 0.9448, 0.0604], ["Se", 0.9807, 0.6118, 0.9952], ["Se", 0.9814, 0.6121, 0.1235], ["W", 0.1498, 0.112, 0.0613], ["Se", 0.8139, 0.7784, 0.9969], ["Se", 0.8157, 0.7768, 0.125], ["W", 0.3158, 0.4453, 0.0612], ["Se", 0.9814, 0.1101, 0.997], ["Se", 0.9814, 0.1107, 0.1246], ["W", 0.4811, 0.7776, 0.0605], ["Se", 0.1489, 0.4437, 0.9958], ["Se", 0.1485, 0.4463, 0.1243], ["W", 0.4807, 0.2765, 0.0625], ["Se", 0.1492, 0.9467, 0.9959], ["Se", 0.1486, 0.9444, 0.1252], ["W", 0.6482, 0.6105, 0.0612], ["Se", 0.3171, 0.2787, 0.9978], ["Se", 0.3148, 0.2792, 0.1264], ["W", 0.8135, 0.9439, 0.0613], ["Se", 0.4825, 0.6106, 0.9964], ["Se", 0.4819, 0.6122, 0.1254], ["W", 0.6475, 0.1111, 0.0604], ["Se", 0.3154, 0.7788, 0.9956], ["Se", 0.3131, 0.7767, 0.1241], ["W", 0.8148, 0.4444, 0.0599], ["Se", 0.4808, 0.1121, 0.9963], ["Se", 0.4817, 0.1097, 0.1253], ["W", 0.9824, 0.7792, 0.0601], ["Se", 0.6437, 0.4402, 0.9979], ["Se", 0.6511, 0.4452, 0.1257], ["W", 0.9812, 0.2783, 0.0604], ["Se", 0.648, 0.9443, 0.9963], ["Se", 0.6464, 0.9442, 0.1253], ["O", 0.014, 0.3997, 0.5827], ["In", 0.1007, 0.8135, 0.6708], ["O", 0.5815, 0.6427, 0.5353], ["O", 0.057, 0.4102, 0.3191], ["In", 0.0274, 0.1616, 0.4965], ["O", 0.5636, 0.5082, 0.2349], ["O", 0.5926, 0.3657, 0.4035], ["O", 0.0987, 0.6307, 0.5274], ["In", 0.3825, 0.4728, 0.5232], ["O", 0.3702, 0.1317, 0.6214], ["O", 0.2326, 0.3002, 0.3486], ["O", 0.1789, 0.1597, 0.8988], ["O", 0.2642, 0.2073, 0.2483], ["In", 0.0776, 0.1037, 0.3729], ["O", 0.699, 0.1327, 0.7765], ["O", 0.8976, 0.909, 0.7436], ["In", 0.9784, 0.6233, 0.4677], ["In", 0.1536, 0.5996, 0.6023], ["O", 0.2979, 0.6633, 0.7535], ["In", 0.0135, 0.2801, 0.6434], ["O", 0.4652, 0.2266, 0.7715], ["In", 0.9461, 0.5123, 0.3425], ["O", 0.117, 0.708, 0.3273], ["In", 0.5736, 0.282, 0.4758], ["In", 0.2187, 0.9782, 0.4819], ["In", 0.7677, 0.6321, 0.2397], ["O", 0.7858, 0.3025, 0.3497], ["O", 0.8916, 0.3843, 0.8579], ["O", 0.9759, 0.7723, 0.244], ["O", 0.437, 0.8213, 0.4366], ["O", 0.9951, 0.1202, 0.5843], ["O", 0.1781, 0.241, 0.6658], ["In", 0.5675, 0.4288, 0.7463], ["O", 0.1707, 0.1202, 0.7937], ["O", 0.7488, 0.4705, 0.5953], ["In", 0.7779, 0.9314, 0.3052], ["O", 0.4173, 0.4752, 0.7398], ["O", 0.4087, 0.0982, 0.4465], ["In", 0.0726, 0.0967, 0.724], ["In", 0.7135, 0.57, 0.5313], ["In", 0.7224, 0.1119, 0.6971], ["O", 0.5719, 0.9368, 0.552], ["O", 0.6554, 0.1492, 0.4313], ["In", 0.5153, 0.0798, 0.8193], ["In", 0.5356, 0.3222, 0.601], ["O", 0.5747, 0.8237, 0.3302], ["In", 0.0914, 0.5517, 0.7324], ["O", 0.4799, 0.6893, 0.6597], ["In", 0.8638, 0.2373, 0.2918], ["O", 0.882, 0.4015, 0.7285], ["In", 0.2846, 0.8098, 0.3785], ["O", 0.8929, 0.0981, 0.8333], ["In", 0.9068, 0.2793, 0.7962], ["In", 0.4236, 0.3738, 0.2929], ["O", 0.7402, 0.6202, 0.7099], ["O", 0.8119, 0.5791, 0.3136], ["O", 0.3956, 0.7436, 0.2435], ["O", 0.2247, 0.275, 0.5202], ["O", 0.8852, 0.8949, 0.3632], ["O", 0.0186, 0.235, 0.4202], ["In", 0.2177, 0.1824, 0.5934], ["O", 0.5192, 0.5535, 0.3385], ["O", 0.4183, 0.9846, 0.3387], ["O", 0.1104, 0.4097, 0.7835], ["O", 0.408, 0.4177, 0.8444], ["In", 0.3441, 0.4756, 0.6686], ["O", 0.6488, 0.8991, 0.7209], ["O", 0.0099, 0.844, 0.8387], ["In", 0.0201, 0.0268, 0.8493], ["O", 0.6575, 0.6891, 0.4287], ["O", 0.8505, 0.9602, 0.5054], ["In", 0.3124, 0.513, 0.7994], ["O", 0.0376, 0.5668, 0.2399], ["O", 0.5955, 0.3323, 0.6802], ["O", 0.592, 0.1944, 0.548], ["O", 0.1545, 0.9868, 0.3375], ["O", 0.7435, 0.8722, 0.6087], ["O", 0.0708, 0.0184, 0.4464], ["In", 0.8204, 0.3402, 0.5593], ["O", 0.5222, 0.3926, 0.5218], ["O", 0.3719, 0.9754, 0.231], ["O", 0.7221, 0.7861, 0.2495], ["In", 0.5121, 0.6554, 0.2655], ["O", 0.3047, 0.4772, 0.2605], ["O", 0.9406, 0.8286, 0.6415], ["O", 0.2981, 0.6334, 0.3567], ["In", 0.5214, 0.0001, 0.4812], ["O", 0.896, 0.6779, 0.4051], ["In", 0.861, 0.2837, 0.4334], ["In", 0.76, 0.8084, 0.6826], ["O", 0.3321, 0.6228, 0.5583], ["O", 0.5244, 0.0248, 0.6658], ["In", 0.5031, 0.9296, 0.2784], ["O", 0.0517, 0.7262, 0.7507], ["O", 0.0112, 0.4851, 0.4174], ["O", 0.7926, 0.4384, 0.4906], ["In", 0.3018, 0.0647, 0.2827], ["In", 0.282, 0.6984, 0.4918], ["O", 0.7358, 0.5822, 0.9058], ["O", 0.7263, 0.7751, 0.8244], ["In", 0.1398, 0.2807, 0.2701], ["O", 0.2775, 0.8068, 0.6392], ["In", 0.2125, 0.5967, 0.2783], ["In", 0.4239, 0.9862, 0.5943], ["O", 0.4332, 0.6535, 0.8582], ["O", 0.5653, 0.9315, 0.8493], ["In", 0.936, 0.8962, 0.5691], ["In", 0.6854, 0.5604, 0.3786], ["O", 0.9617, 0.1222, 0.3082], ["O", 0.9292, 0.1696, 0.713], ["O", 0.3189, 0.0145, 0.8498], ["O", 0.8944, 0.738, 0.5108], ["O", 0.1703, 0.7944, 0.4418], ["O", 0.3896, 0.9507, 0.7555], ["O", 0.7923, 0.1906, 0.6231], ["O", 0.704, 0.5241, 0.8066], ["O", 0.4872, 0.2341, 0.3025], ["In", 0.9881, 0.7939, 0.3315], ["In", 0.8107, 0.4923, 0.6756], ["In", 0.4279, 0.8191, 0.7053], ["In", 0.3535, 0.2149, 0.8441], ["O", 0.0141, 0.6077, 0.6556], ["O", 0.5516, 0.2425, 0.8721], ["In", 0.7354, 0.4113, 0.8643], ["O", 0.3372, 0.9049, 0.5237], ["O", 0.1955, 0.9983, 0.7093], ["O", 0.3961, 0.3993, 0.605], ["O", 0.3227, 0.5395, 0.4517], ["O", 0.7053, 0.0566, 0.2682], ["In", 0.5363, 0.7509, 0.5852], ["O", 0.8581, 0.2091, 0.5081], ["In", 0.4135, 0.1132, 0.7033], ["In", 0.8586, 0.8383, 0.4449], ["In", 0.1776, 0.4311, 0.3909], ["O", 0.987, 0.2926, 0.2244], ["In", 0.5591, 0.1875, 0.3672], ["In", 0.192, 0.9102, 0.7897], ["O", 0.1685, 0.4848, 0.6668], ["In", 0.4885, 0.6856, 0.3955], ["In", 0.7236, 0.9447, 0.7969], ["O", 0.1447, 0.9958, 0.5532], ["In", 0.5873, 0.5971, 0.858], ["In", 0.8644, 0.7251, 0.7821], ["In", 0.7809, 0.0502, 0.5665], ["H", 0.9497, 0.2224, 0.1984], ["H", 0.0126, 0.4933, 0.2157], ["H", 0.0161, 0.7142, 0.2389], ["H", 0.3106, 0.8923, 0.2134], ["H", 0.1733, 0.2408, 0.9033], ["H", 0.8193, 0.6643, 0.8969], ["H", 0.5993, 0.9509, 0.8842], ["H", 0.4631, 0.7492, 0.8526]]}, "definitions": "The barrier for holes is the channel's valence edge less the insulator's, and that for electrons is the insulator's conduction edge less the channel's. By our own rule, the glass's valence edge passes over one filled level for every 20 anions, which in oxides usually puts it 0.2 to 0.7 eV under the highest, and with nitrogen can put it further. Its conduction edge passes over up to as many empty levels that are spread over fewer than ten atoms.", "run_times": ["r²SCAN and HSE06 on the channel in our DFT code, 2 runs (3 to 12 atoms): 24 to 45 s each on 16 vCPUs (AMD EPYC, Intel Xeon).", "melt, quench and vibrations of the glass with PET-MAD, 6 runs (115 atoms): 1,498 to 3,510 s each on 4 vCPUs (AMD EPYC, Intel Xeon).", "r²SCAN relaxation of the glass in our DFT code, 6 runs (115 atoms): 99 to 531 s each on 16 vCPUs (AMD EPYC, Intel Xeon).", "levels of the glass in our DFT code, once with HSE06 and twice with dielectric-dependent PBE0, 6 runs (115 atoms): 359 to 813 s each on 16 vCPUs (AMD EPYC, Intel Xeon).", "melt and quench of the film with PET-MAD, 16 runs (152 atoms): 2,346 to 2,869 s each on 4 vCPUs (AMD EPYC).", "relaxation of the sheet on the film with PET-MAD and D3, 16 runs (188 atoms): 472 to 1,259 s each on 4 vCPUs (AMD EPYC).", "r²SCAN+rVV10 relaxation of the stack in our DFT code, 16 runs (188 atoms): 84 to 374 s each on 16 vCPUs (AMD EPYC, Intel Xeon)."]}